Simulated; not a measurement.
{"formula": "TbNi2Sb2", "space_group": "P4/nmm", "property": "relaxed structure and formation energy", "method": {"name": "r²SCAN", "program": "our DFT code", "known_error": "On compounds of trivalent lanthanides with 4f in the core in our tests, it missed measured volumes by 1.5% and five formation enthalpies by 0.1 eV per atom on average. Its competing phases and elements may have used any of our builds. Put on one zero, their energies agreed within 0.13 meV per atom in nine of ten, but about one magnetic run in fifty ended in another state."}, "notes": ["A learned potential took the relaxation's first steps, and DFT finished it. No distortion of lower symmetry was looked for, except any that an order of spins or orbitals brings, so the crystal may be unstable against one.", "The values with spin–orbit coupling rest on a further run, with no atom moved. All the others leave it out. The coupling's change in the states at the Fermi level is from a coarse mesh of k-points, which in our tests left it up to 0.06 per eV per atom off.", "The hull is built from a list of measured and predicted phases of these elements, in the same method. Most of those were relaxed by a learned potential and then loosely by DFT, which in a few left the potential's cell as it was.", "The states at the Fermi level are averaged over about 0.1 eV.", "A label such as Ni1 counts that element's sites, in the structure's order.", "Tb is calculated as trivalent, with its 4f electrons held in the core, so their moment and levels are left out. Its PAW file is pslibrary's, regenerated with an added f projector that was set by agreement with VASP.", "Holding 4f in the core leaves false steps in formation energy from one lanthanide to the next. The energy above the hull mostly cancels these steps. A frozen 4f shell overstates the lanthanides' contraction.", "Its values with spin–orbit coupling are our DFT code's without it, plus the changes that VASP finds in r²SCAN, since our DFT code can't add it with our PAW files that hold 4f electrons in the core."], "caution": "Some of these results are doubtful; see the notes after them.", "structure": {"origin_choice": 2, "cell": {"a": 4.4, "c": 9.896}, "sites": [["Tb", "2c", 0.25, 0.25, 0.2348], ["Ni", "2a", 0.75, 0.25, 0], ["Ni", "2c", 0.25, 0.25, 0.6255], ["Sb", "2b", 0.75, 0.25, 0.5], ["Sb", "2c", 0.25, 0.25, 0.8735]], "relaxed_in": "r²SCAN", "before_relaxation": {"source": "a calculated one from the Materials Project", "space_group": "P4/nmm", "origin_choice": 2, "cell": {"a": 4.439, "c": 9.944}, "sites": [["Tb", "2c", 0.25, 0.25, 0.2388], ["Ni", "2a", 0.75, 0.25, 0], ["Ni", "2c", 0.25, 0.25, 0.6236], ["Sb", "2b", 0.75, 0.25, 0.5], ["Sb", "2c", 0.25, 0.25, 0.8718]]}}, "values": {"formation_energy_eV_per_atom": -0.621, "energy_above_hull_meV_per_atom": 89, "band_gap_eV": 0.0, "states_at_fermi_level_per_eV_per_atom": 0.39, "unenhanced_sommerfeld_coefficient_mJ_per_K2_per_mol_of_atoms": 0.92, "density_g_per_cm3": 9.01, "volume_Å3_per_atom": 19.16, "magnetic_order_without_4f_moments": "none", "formation_energy_with_spin_orbit_eV_per_atom": -0.615, "band_gap_with_spin_orbit_eV": 0.0, "states_at_fermi_level_with_spin_orbit_per_eV_per_atom": 0.39, "dimensions_of_bonding": 3, "is_polar": false, "nearest_neighbours_Å": {"Ni–Sb": 2.45, "Tb–Ni": 3.2}, "neighbours": {"Tb": "8 Ni (4 at 3.20 and 4 at 3.41 Å) and 8 Sb (4 at 3.29 and 4 at 3.42 Å) [1 more Sb at 3.58 Å]", "Ni1": "4 Sb at 2.53 Å, 4 Ni at 3.11 Å and 4 Tb at 3.20 Å", "Ni2": "5 Sb (1 at 2.45 and 4 at 2.53 Å) and 4 Tb at 3.41 Å", "Sb1": "4 Ni at 2.53 Å, 4 Sb at 3.11 Å and 4 Tb at 3.42 Å [distorted cuboctahedron]", "Sb2": "5 Ni (1 at 2.45 and 4 at 2.53 Å) and 4 Tb at 3.29 Å [1 more Tb at 3.58 Å]"}, "lowest_mixture_of_other_formulas": [{"formula": "TbNiSb", "space_group": "F-43m", "share_of_atoms": 0.6, "formation_energy_eV_per_atom": -1.014, "structure_is_from": "the Materials Project"}, {"formula": "NiSb", "space_group": "P6_3/mmc", "share_of_atoms": 0.4, "formation_energy_eV_per_atom": -0.255, "structure_is_from": "the Materials Project"}], "energy_above_that_mixture_meV_per_atom": 89}, "repeats": [{"of": "relaxation and ground state", "report": ["VASP relaxed TbNi₂Sb₂ again in r²SCAN, from our DFT code's structure but with its own starting spins, with VASP's own PAW files and energies of the elements. Our DFT code's values are in brackets.", "It has space group P4/nmm, with a = 4.389 Å (4.400 Å), c = 9.957 Å (9.896 Å), and no atom shifted by more than 0.013 Å within the cell.", "Formation energy: −0.612 eV per atom (−0.621).", "Volume: 19.18 Å³ per atom (19.16).", "Gap: 0.00 eV (0.00).", "VASP holds the 4f electrons of Tb in the core too. The f projector that our DFT code uses there was set by agreement with VASP, so this repeat isn't wholly independent."], "run_times": {"this_calculation": ["The learned potential PET-OMat, finite-difference Hessian to precondition DFT's relaxation, 2 runs (10 atoms): 9 to 12 s each on 4 vCPUs (AMD EPYC)."]}}], "notes_on_the_results": {"notes": ["The formation energy is relative to hcp Tb (taken without spin, though weak 5d moments would lower that metal by about 20 meV per atom in r²SCAN with 4f frozen), ferromagnetic fcc Ni and rhombohedral Sb.", "Learned potentials relaxed some other structures of this formula and put them higher, and DFT didn't calculate them, so one may still be lower. The nearest is in space group I4/mmm, and is estimated to lie about 50 meV per atom higher.", "The relaxed crystal is itself among the listed phases, one from the Materials Project, and the Materials Project or the COD lists a sample in its space group.", "No lower state came from starting with parallel or opposed spins."]}, "run_times": {"relaxation_and_ground_state": ["The learned potential PET-OMat, first guess at the structure, which DFT may not use (10 atoms): 10 s on 4 vCPUs (AMD EPYC).", "Our DFT code, r²SCAN single point, 10 runs (10 atoms): from 10 s (192 k-points, light settings) to 34 s (192 k-points, spin-polarised, light settings) on 4 vCPUs (AMD EPYC), summing to 2.8 min.", "Our DFT code, r²SCAN single point, 3 runs (20 atoms, spin-polarised, light settings): from 18 s (98 k-points) to 32 s (128 k-points) on 16 vCPUs (AMD EPYC), summing to 80 s.", "Our DFT code, r²SCAN relaxation (10 atoms, 196 k-points, 5 steps): 17 s on 4 vCPUs (AMD EPYC).", "Our DFT code, r²SCAN relaxation (10 atoms, 486 k-points, 5 steps): 18 s on 16 vCPUs (AMD EPYC).", "Our DFT code, r²SCAN single point with band energies (10 atoms, 256 k-points, bands at 126 k-points): 12 s on 16 vCPUs (AMD EPYC)."]}}